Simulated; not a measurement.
{"formula": "V3Ir2Ga3", "space_group": "P-62m", "property": "Mössbauer parameters", "of": {"nucleus": "193Ir"}, "method": {"name": "r²SCAN", "program": "dft", "known_error": "These runs use the DFT code's usual PAW data, as the ground state did."}, "notes": ["The hyperfine field rests on the calculated magnetic order, leaves out its orbital and dipolar parts, which can be as large, and isn't given as a value. It has hardly been tested at this nucleus, and may be several times off.", "Spin–orbit coupling is left out, which can move the gradients at and beside Ir. In our tests it moved some heavy elements' by next to nothing, and Bi's in Bi₂Se₃ by over half.", "The gradients are those of the magnetic state, whose order, uneven filling of the orbitals or slight distortion can give a site a gradient or an asymmetry that the structure's symmetry forbids.", "The remaining notes are on the crystal's structure and ground state.", "r²SCAN can give a metal moments that are too large, or that the real one lacks, and can choose the wrong order."], "values": {"sites": {"Ir": {"isomer_shift_mm_per_s": 1.46, "quadrupole_splitting_mm_per_s": -1.75, "Vzz_1e21_V_per_m2": -11.3, "asymmetry": 0, "Vzz_axis": "along c (towards a neighbouring Ir)", "contact_hyperfine_field_T": null}}}, "structure": {"cell": {"a": 7.011, "c": 2.745}, "sites": [["V", "3f", 0.3788, 0, 0], ["Ir", "2d", "1/3", "2/3", 0.5], ["Ga", "3g", 0.758, 0, 0.5]], "relaxed_in": "r²SCAN", "starting_structure": "a calculated one from the Alexandria database"}, "ground_state": {"method": "r²SCAN", "program": "dft", "energy_above_hull_meV_per_atom": 89, "magnetic_order": "antiferromagnetic"}, "notes_on_the_results": {"notes": ["The parameters are for atoms at rest. Velocities are for the γ ray of 73 keV. The splitting has the sign of eQVzz, for the ground level's tabulated quadrupole moment Q of +751 mb (Stone, IAEA, INDC(NDS)-0833, 2021).", "At Ir the calculation gives a contact hyperfine field of zero.", "By Löwdin's projections in the DFT code, Ir's d orbitals hold 7.95 electrons, and dxy + dx²−y² − (dxz + dyz)/2 − dz² is +0.06, with z along the axis of Vzz. These counts move charge from anions to cations, so they compare only between sites with like neighbours, and to about 0.03 electron. A positive imbalance makes Vzz more positive, but uneven p orbitals, which aren't counted, often outweigh it.", "The isomer shift is against Ir metal, from the density at the nucleus by a straight line that is fitted to the measured shifts of 7 sites. So few sites make the known error itself unsure, and five of them are complex ions, which we calculated in salts of our own choice."]}, "run_times": {"this_property": ["r²SCAN single point with electric field gradients (16 atoms, 972 k-points, spin-polarised): 7.3 min on 4 vCPUs (Intel Xeon).", "r²SCAN single point with electric field gradients on a coarser k-mesh as a check (16 atoms, 441 k-points, spin-polarised): 4.9 min on 4 vCPUs (Intel Xeon).", "r²SCAN single point (16 atoms, 441 k-points, spin-polarised): 2.2 min on 16 vCPUs (Intel Xeon).", "Together these used 85 vCPU-minutes."]}}